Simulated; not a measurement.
{"property": "adsorption energy", "adsorbate": "RuCp2", "adsorbate_name": "bis(cyclopentadienyl)ruthenium", "adsorbate_formula": "C10H10Ru", "surface": "bare rutile GeO₂(110)", "series": ["Adsorption of RuCp2 on the bare (110) faces of rutile oxides, changing the metal"], "definition": "The energy of the slab with one adsorbate, less those of the relaxed clean slab and the free adsorbate, so that a negative one means binding. It has no zero-point, thermal or spin–orbit term.", "method": "Plane-wave PAW DFT, with a dipole correction and Gaussian smearing of 0.01 eV, extrapolated to none. r²SCAN+rVV10 relaxed the slabs at a cutoff of 570 eV with the Γ point. rev-vdW-DF2, RPBE-D3, HSE06-D3 and ωB97M-V are self-consistent single points on those structures, at 510 eV (570 for ωB97M-V). D3 is the dftd3 library's, with zero damping for RPBE and Becke–Johnson damping for HSE06. The free adsorbate is in a box, at Γ, relaxed from a conformer that the learned potential OrbMol chose. The DFT code's cutoffs are the middle of a smooth edge, and its single points have its search for lower electronic states. The slab's runs have no spin, and that with the adsorbate was tested for a magnetic state.", "slab": "The slab was cut from the bulk crystal, with 4 trilayers, of which the lowest 2 are held. Its back is bare and relaxed. Its cell has 96 O and 48 Ge, and one adsorbate on one side, which is 0.93 per nm².", "search": "The learned potential PET-MAD with D3 and another learned potential proposed poses from 240 starts and 48 further moves. DFT took a few steps in 14 trials, and went on to relax 3. The search was for the whole molecule, and didn't look for its reactions, whose products may lie much lower. A further search with PET-MAD, from 80 more starts, let the molecule's ligands slip on its metal, and DFT's trials include its best whole poses. Starts were put in contact, so a barrier may lie between the gas and a structure here.", "known_errors": "Against 25 measured energies of small molecules on bare MgO, TiO₂ and ZnO, r²SCAN+rVV10 passed our check. It missed them by 0.12 eV on average (20% of their mean), always binding too strongly, and changes between like cases by 0.08 eV (23%). The other methods' errors in the energies were 9% in rev-vdW-DF2, 17% in RPBE-D3, 24% in HSE06-D3 and 19% in ωB97M-V. None of those adsorbates had Ru, so this case counts as unchecked. In 76 adsorptions of molecules on silicon and, less often, its oxide and nitride, mostly weak ones, the mean differences from our values corrected to CCSD(T) were 8% (0.05 eV) for r²SCAN+rVV10, 10% for rev-vdW-DF2, 12% for ωB97M-V, 15% for RPBE-D3 and 17% for HSE06-D3. In 70 random cases, two searches that were at least as thorough as this one differed by over 0.05 eV in five (by up to 1.2 eV, or about 50%), and in a sixth only one of them found a minimum with the molecule whole. So a lower structure is missed in a few per cent or more. In 25 cases, 1.3 to 2 times the area moved the energy by 0.02 eV on average (1%), and 0.19 at most. In 27 cases on nine crystalline faces, a slab half as thick again moved it by 0.01 eV on average (1%) and 0.08 at most, but on rutile TiO₂(110) the thickness moved it by up to 0.3 eV (12%).", "notes": ["Binding on this face changes with the number of layers. On the bare slab, split water is bound about 0.1 eV (7%) more weakly than with five or six."], "adsorption_energy_eV": {"r²SCAN+rVV10": -1.12, "rev-vdW-DF2": -0.88, "RPBE-D3": -0.77, "HSE06-D3": -1.11, "ωB97M-V": -1.07}, "agreement": "The 5 functionals agree on the sign. They span 0.35 eV, or 31% of r²SCAN+rVV10's value.", "log10_of_the_desorption_rate_per_s": {"about": "Only an estimate, which takes the binding energy for the barrier. Its prefactor of 1e16 per second is assumed, and could be off by two or three powers of ten. Each 0.1 eV of error in the energy is about another, and r²SCAN+rVV10 mostly binds too strongly, so the true rate is probably higher, and may lie outside the range. A reaction may come first.", "150 °C": {"r²SCAN+rVV10": 3, "range_over_the_functionals": [3, 7]}, "300 °C": {"r²SCAN+rVV10": 6, "range_over_the_functionals": [6, 9]}}, "in_r²SCAN+rVV10": {"geometry": {"about": "A bond here is a distance within 0.4 Å of the sum of two covalent radii, or 0.3 Å with H.", "binding": "1 of its C is bonded to 1 Ge of the surface. Within the adsorbate 1 Ru–H bond formed.", "bonds_to_the_surface": {"adsorbate C (which had bonds to 2 C, 1 H and 1 Ru) to surface Ge (which had bonds to 5 O)": {"ang": [2.07], "bond_index_ICOBI": [0.58]}}, "height_of_its_lowest_C_over_the_outermost_O_ang": 0.88, "its_most_changed_bonds_free_and_adsorbed_ang": {"C–H": [[1.079, 1.2], [1.079, 1.084], [1.079, 1.083], [1.079, 1.08]], "C–C": [[1.429, 1.478], [1.429, 1.474], [1.429, 1.406], [1.429, 1.409]], "Ru–C": [[2.177, 2.222], [2.177, 2.213], [2.178, 2.202], [2.178, 2.197]]}, "largest_move_in_the_slab_but_for_H_ang": {"Ge": 0.27}, "shortest_distance_to_its_periodic_images_ang": 5.3}, "parts_of_the_energy_eV": {"straining_the_slab": 0.96, "straining_the_adsorbate": 1.65, "between_its_periodic_images_without_the_slab": 0.0, "joining_the_two_in_those_shapes": -3.73}, "rVV10's_term_within_the_whole_eV": -0.63, "bader_charges_e": {"net_on_the_adsorbate's_atoms": 0.36, "at_its_closest_bonds_before_and_after": {"adsorbate C (which had bonds to 2 C, 1 H and 1 Ru)": [-0.11, -0.38], "surface Ge (which had bonds to 5 O)": [2.53, 2.42]}}, "dipole_of_the_free_adsorbate_debye": 0.0, "shift_of_the_vacuum_level_on_adsorption_eV": -2.4, "other_relaxed_structures": [{"binding": "1 of its C is bonded to 1 Ge of the surface. Within the adsorbate 1 Ru–H bond formed.", "closest_bonds": ["adsorbate C (which had bonds to 2 C, 1 H and 1 Ru) to surface Ge (which had bonds to 5 O), 2.07 Å"], "energy_from_the_same_zero_eV": -1.09}], "structure": {"about": "In Å, from the slab's nearest atom, with z along the outward normal.", "cell_ang": [[10.619, 0.0, 0.0], [3.333, 10.083, 0.0], [0.0, 0.0, 33.0]], "adsorbate": ["Ru 0.81 -0.54 4.01", "C -0.87 0.91 4.03", "C -1.40 -0.41 3.96", "C -0.91 -1.04 2.79", "C -0.05 -0.08 2.07", "C -0.05 1.14 2.91", "H -1.07 1.63 4.81", "H -2.05 -0.87 4.68", "H -1.08 -2.06 2.49", "H 1.04 -0.56 2.13", "H 0.45 2.06 2.67", "C 1.34 -1.83 5.66", "C 1.78 -0.49 5.95", "C 2.75 -0.13 4.96", "C 2.89 -1.22 4.06", "C 2.03 -2.28 4.49", "H 0.61 -2.39 6.22", "H 1.44 0.12 6.76", "H 3.27 0.82 4.89", "H 3.50 -1.22 3.17", "H 1.90 -3.22 3.98"], "nearest_atoms_of_the_slab": ["Ge 0.00 0.00 0.00", "O 4.15 -0.84 1.18", "O 1.79 -2.46 1.16", "O 1.91 -0.07 -0.05", "O -0.50 -4.18 1.20", "O 0.50 4.21 1.20", "O -0.52 -1.83 -0.08", "O 0.53 1.83 -0.02", "O -1.80 2.50 1.17", "O -1.90 0.08 -0.04", "Ge 2.99 -1.66 0.06", "Ge -0.64 3.36 0.08", "Ge -2.34 -1.68 -0.32", "Ge 0.64 -3.35 0.08", "O -2.82 -3.46 0.02", "Ge 2.34 1.69 -0.31", "Ge 5.32 0.01 0.11", "O 4.12 -3.26 0.04", "O 2.83 3.47 0.03", "Ge -1.66 -5.04 0.12"]}}, "orbital_levels_from_the_vacuum_eV": {"about": "A thin slab's edges differ from a thick crystal's, and may be those of either face. An empty level within 1.2 eV of the vacuum is left out.", "r²SCAN+rVV10": {"clean_slab_over_the_whole_zone": {"highest_filled": -8.26, "lowest_empty": -5.97}, "free_adsorbate": {"highest_filled": -4.82}, "with_the_adsorbate_on_the_mesh": {"highest_filled": -5.29, "lowest_empty": -3.53, "shares_of_those_on_the_adsorbate": [0.97, 0.01]}}, "HSE06": {"clean_slab_over_the_whole_zone": {"highest_filled": -9.12, "lowest_empty": -5.63}, "free_adsorbate": {"highest_filled": -5.63}, "with_the_adsorbate_on_the_mesh": {"highest_filled": -6.08, "lowest_empty": -3.2, "shares_of_those_on_the_adsorbate": [0.96, 0.01]}}}, "runs_below": "They are those on the slab with its adsorbate, and any that ran out of memory. The references' had like inputs, and are left out with their warnings. The first steps were stopped after six on purpose, which the DFT code can call a failure.", "run_times": ["relaxations with a learned potential, and not DFT (165 atoms): 54 s on one shared H100.", "search for poses with the learned potential PET-MAD-S 1.6.0 and D3, 2 runs (165 atoms): 1,559 to 1,889 s each on 16 vCPUs (AMD EPYC).", "r²SCAN+rVV10 first steps from several poses in the DFT code, 4 runs (165 atoms): 219 to 401 s each on 8 vCPUs (AMD EPYC).", "r²SCAN+rVV10 relaxation, 3 runs (165 atoms): 92 to 779 s each on 8 vCPUs (AMD EPYC, Intel Xeon).", "r²SCAN+rVV10 single point, 2 runs (165 atoms): 435 to 932 s each on 8 vCPUs (AMD EPYC, Intel Xeon).", "rev-vdW-DF2 and RPBE single points (165 atoms): 82 s on 8 vCPUs (Intel Xeon).", "HSE06 single point (165 atoms): 473 s on 8 vCPUs (AMD EPYC).", "run in the DFT code that needed more memory: 953 s on 8 vCPUs (AMD EPYC).", "ωB97M-V single point (165 atoms): 1,230 s on 16 vCPUs (Intel Xeon)."]}